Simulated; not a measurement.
{"formula": "Ga3O3(PO4)", "space_group": "R3m", "property": "elastic stiffness", "method": {"name": "r²SCAN, from the stresses under strains of about 1% with the atoms relaxed, at 0 K", "program": "dft", "known_error": "In our tests of r²SCAN on semiconductors and insulators without moments, the bulk modulus was typically 6% from the measured one (167 crystals), and the shear modulus 4%, mostly too high (57)."}, "notes": ["The constants are the independent ones, in Voigt's notation, with x along a and y in the plane of a and b.", "The first three moduli are a polycrystal's, as Hill's means of Reuss's and Voigt's bounds, and they give the sound speeds and the Debye temperature. The hydrostatic bulk modulus is a single crystal's, in the limit of zero pressure. The minimum conductivity is Cahill's estimate of what vibrations alone would carry in the same solid fully disordered, at high temperature, and isn't the crystal's.", "An elastically stable crystal can still have unstable vibrations.", "The remaining notes are on the crystal's structure and ground state.", "The gap in r²SCAN is typically 20 to 30% too narrow, by our tests."], "structure": {"cell": {"a": 7.904, "c": 6.739}, "sites": [["Ga", "9b", 0.1299, 0.8701, 0], ["P", "3a", 0, 0, 0.5895], ["O", "3a", 0, 0, 0.8238], ["O", "9b", 0.207, 0.793, 0.772], ["O", "9b", 0.2265, 0.7735, 0.1966]], "relaxed_in": "r²SCAN", "starting_structure": "a measured one from the Crystallography Open Database"}, "values": {"bulk_modulus_GPa": 174, "shear_modulus_GPa": 67.6, "young_modulus_GPa": 179, "poisson_ratio": 0.33, "elastically_stable": true, "elastic_constants_GPa": {"C11": 251, "C12": 114, "C13": 136, "C33": 304, "C44": 66.1, "C14": -10.3}, "density_g_per_cm3": 4.81, "hydrostatic_bulk_modulus_GPa": 172, "bulk_modulus_bounds_GPa": [172, 175], "shear_modulus_bounds_GPa": [66.8, 68.3], "universal_anisotropy_index": 0.13, "bulk_over_shear_modulus": 2.57, "young_moduli_along_x_y_z_GPa": [173, 173, 204], "linear_compressibilities_along_x_y_z_per_TPa": [2.27, 2.27, 1.26], "longitudinal_sound_speed_km_per_s": 7.4, "transverse_sound_speed_km_per_s": 3.75, "mean_sound_speed_km_per_s": 4.2, "debye_temperature_K": 562, "minimum_lattice_thermal_conductivity_W_per_m_K": 1.7}, "measured": ["Measured: density 4.843 g/cm³ (trigonal, calculated from X-ray cell).", "Measured: density 4.807 g/cm³ (single crystal, 293 K, X-ray density, single-crystal XRD)."], "ground_state": {"method": "r²SCAN", "program": "dft", "energy_above_hull_meV_per_atom": 0, "magnetic_order": "none"}, "run_times": {"this_property": ["r²SCAN relaxation in a fixed cell for the elastic constants, 4 runs (11 atoms, 160 k-points): from 26 s to 34 s (both of those: 6 steps) on 16 vCPUs (AMD EPYC), summing to 2.0 min."]}}